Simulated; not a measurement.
{"formula": "CuAuSe2S2", "space_group": "P2_1/m", "property": "band gap under pressure", "method": {"name": "r²SCAN, from cells of slightly less and more volume with the shape and atoms relaxed, at 0 K", "program": "dft", "known_error": "In our tests of r²SCAN on nine mostly stiff crystals without moments, the gap's dE/d ln V was on average 1.0 eV from the measured one and its dE/dP 7 meV per GPa, though a soft crystal's error per GPa can be many times that."}, "notes": ["The slopes leave out spin–orbit coupling, which can change them.", "The remaining notes are on the crystal's structure and ground state.", "r²SCAN puts Cu's and Ag's filled d levels too high, so such a compound's gap is typically 0.6 to 1.1 eV too narrow, and can close."], "structure": {"cell": {"a": 4.376, "b": 7.243, "c": 7.947, "beta": 92.81}, "sites": [["Cu", "2e", 0.4926, 0.25, 0.34], ["Au", "2a", 0, 0, 0], ["Se", "4f", 0.1118, 0.5031, 0.3101], ["S", "2e", 0.5849, 0.25, 0.6278], ["S", "2e", 0.6802, 0.25, 0.0744]], "relaxed_in": "r²SCAN", "starting_structure": "a calculated one from the Open Quantum Materials Database"}, "values": {"gap_slope_with_pressure_meV_per_GPa": -74.5, "gap_slope_with_log_volume_eV": 2.61, "least_direct_gap_slope_with_log_volume_eV": 1.62, "hydrostatic_bulk_modulus_GPa": 35.0}, "ground_state": {"method": "r²SCAN", "program": "dft", "energy_above_hull_meV_per_atom": 42, "band_gap_eV": 0.21, "band_gap_with_spin_orbit_eV": 0.23, "magnetic_order": "none"}, "notes_on_the_results": {"notes": ["With 1% less and more volume (steps of 0.01 in ln V), and the shape and atoms relaxed, the pressure changes by +0.36 and −0.34 GPa, which is a bulk modulus of 35.0 GPa. Each 1% of volume changes a by 0.87%, b by 0.09% and c by 0.05%, and the angles too.", "The r²SCAN gap changes by −26 meV when squeezed and by +26 meV when stretched, so dE/d ln V is 2.61 eV and dE/dP is −74.5 meV per GPa.", "The least direct gap changes by −16 meV when squeezed and by +17 meV when stretched, so its dE/d ln V is 1.62 eV and its dE/dP is −46.4 meV per GPa."]}, "run_times": {"this_property": ["r²SCAN relaxation in a fixed cell, 9 runs (12 atoms, 160 k-points): from 10 s (1 step) to 25 s (5 steps) on 16 vCPUs (AMD EPYC), summing to 2.6 min.", "r²SCAN single point with band energies, 3 runs (12 atoms, 90 k-points, bands at 177 k-points): 8 to 13 s each on 16 vCPUs (AMD EPYC), summing to 34 s.", "Together these used 51 vCPU-minutes."]}}